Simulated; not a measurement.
{"fragment": "N2H4", "formula": "H4N2", "face": "Mo(110)", "about": "Part of a network of reactions for the thermal atomic layer deposition of Mo on itself. The slab was cut from the crystal at rev-vdW-DF2's lattice (a = 3.149 Å), and is 6.7 Å thick, with its lowest 50% of atoms held. In rev-vdW-DF2's tests of this slab with Cl, CO and an adatom, a finer k-mesh than the energies' moved an energy of adsorption by up to 0.03 eV (1.5%), a wider cell (where the site was the same) by 0.02 eV (0.8%), and more held layers by 0.02 eV (0.9%), where the percentages are of those energies' mean size. ", "method": "Plane-wave PAW DFT. rev-vdW-DF2 made the structures and vibrations, from starts that learned potentials proposed, and r²SCAN+rVV10, optB88-vdW and RPBE are single points on those structures. optB88-vdW is close kin to rev-vdW-DF2, so their agreement shows little, and RPBE has no dispersion, so it binds large fragments too weakly. A star marks what is adsorbed. Each fragment is alone in its cell on a clean face, where a film that grows is crowded and rough. Energies are electronic, with no zero-point energy unless they say so. The slab is Mo64, with its lowest 32 atoms held, in a cell of 1.12 nm² by 22.5 Å, with a dipole correction. Its k-mesh is 2×2 shifted for structures and 3×3 for energies, which are extrapolated from a Gaussian smearing of 0.2 eV. Each energy had a search for lower electronic states. rev-vdW-DF2's also tested for a magnet, and the other methods have spin only where it found one. Free molecules and solids were relaxed in rev-vdW-DF2 too, in cells and meshes of their own, and each method has one cutoff for them and the slab. Atoms count as bonded within 1.22 times the sum of their covalent radii plus 0.1 Å, and hollows of different stacking aren't told apart. Wavenumbers are with the slab held still, so by the reduced mass the stretch of a bond to one of its atoms is too low, by up to about half where that atom is much the lighter.", "search": "The learned potential PET-MAD relaxed 40 starts, which were made by docking it at random sites. It then tried 16 changes to the lowest. Another learned potential relaxed 96 more starts. DFT relaxed 4 of the proposed structures.", "known_errors": ["Against 9 binding energies of H, O and small molecules on Ru, Rh and Ir, derived from measurements, the mean absolute error was 0.33 eV (29% of the mean size) in rev-vdW-DF2, 0.49 (43%) in r²SCAN+rVV10, 0.33 (29%) in optB88-vdW and 0.29 (25%) in RPBE. In rev-vdW-DF2, all of them were too strong. RPBE's error is mostly that of NH₃ and two alkanes, which it binds too weakly or not at all. In rev-vdW-DF2, 7 differences between them of over 0.2 eV (0.61 on average) were 25% off, and 100% had the right sign. So rev-vdW-DF2 missed our pass mark (0.2 eV and 25%, with differences under 50% off and 85% right in sign). Trends between faces are barely tested. No measured case had a halogen, a precursor or a large ligand, or was on Mo or a compound.", "A random 75 early fragments were searched again, about three times as hard and from another seed. In rev-vdW-DF2 that found a state over 0.1 eV lower (3% of a mean formation energy) in 6 of them, by at most 0.8 eV. The larger ones among them had had about 50 to 65 starts on PET-MAD, where later ones have 112."], "adsorption_energy_eV": {"reaction": "N2H4(g) → N2H4*", "rev-vdW-DF2": -1.73, "r²SCAN+rVV10": -1.88, "optB88-vdW": -1.71, "RPBE": -0.91, "range": "0.97 eV, 62% of their mean size (0.17 eV without RPBE)", "signs": "agree"}, "formation_energy_eV": {"reaction": "2 NH3(g) → N2H4* + H2(g)", "rev-vdW-DF2": 0.16, "r²SCAN+rVV10": 0.17, "optB88-vdW": 0.17, "RPBE": 1.1, "range": "0.94 eV, 235% of their mean size (0.01 eV without RPBE)", "signs": "agree"}, "desorption": {"about": "Whole, by detailed balance with an ideal gas, assuming that every collision sticks with no barrier, on 15 sites a nm². It may react sooner. The adsorbate's atoms vibrate harmonically on a rigid slab, with imaginary modes and those under 50 cm⁻¹ raised to that, which understates the entropy of what is loosely bound.", "°C": [200, 300, 400], "rev-vdW-DF2_zero_point_change_on_adsorbing_eV": 0.07, "free_energy_of_adsorption_at_10_Pa_eV": {"rev-vdW-DF2": [-0.44, -0.19, 0.07], "r²SCAN+rVV10": [-0.59, -0.33, -0.08], "optB88-vdW": [-0.42, -0.17, 0.09], "RPBE": [0.38, 0.63, 0.89]}, "log10_rate_constant_per_s": {"rev-vdW-DF2": [-0.6, 2.5, 4.6], "r²SCAN+rVV10": [-2.1, 1.2, 3.5], "optB88-vdW": [-0.4, 2.6, 4.7], "RPBE": [8.2, 9.7, 10.7], "range": [10.3, 8.5, 7.2], "range_without_RPBE": [1.7, 1.4, 1.2]}}, "in_rev-vdW-DF2": {"bonded": "N to 1 Mo (×2)", "bonds_to_the_slab_Å": {"N1–Mo(s)": [2.29], "N4–Mo(s)": [2.29]}, "own_bonds_Å": {"N1–H2": 1.03, "N1–H3": 1.03, "N1–N4": 1.47, "N4–H5": 1.03, "N4–H6": 1.03}, "bader_charge_e": 0.03, "bader_charges_e": {"N1": -0.74, "H2": 0.38, "H3": 0.38, "N4": -0.74, "H5": 0.38, "H6": 0.38}, "work_function_eV": {"clean": 4.84, "with_it": 3.76}, "d_band_centre_of_the_bonded_atoms_when_clean_eV": -0.21, "largest_move_of_a_slab_atom_Å": 0.12, "wavenumbers_cm-1": "115 145 169 302 370 465 486 873 1034 1057 1145 1316 1529 1536 3244 3248 3335 3338", "poses_and_their_eV_above_it_on_the_structures_mesh": [["N to 1 Mo (×2)", 0.0], ["N to 1 Mo (×2)", 0.03], ["N to 1 Mo (×2)", 0.29], ["N to 1 Mo", 0.44]], "structure_Å": "N1 0.00 0.00 2.25; H2 0.52 -0.53 2.97; H3 0.06 1.01 2.47; N4 -1.42 -0.36 2.25; H5 -1.94 0.17 2.97; H6 -1.48 -1.37 2.47; Mo(s) 0.71 -0.23 0.09; Mo(s) -2.14 -0.13 0.09"}, "run_times": ["a search for a fragment's poses with the learned potential PET-MAD (70 atoms): 176 s on 16 vCPUs (AMD EPYC).", "relaxations with a learned potential, and not DFT (70 atoms): 13 s on one shared H100.", "rev-vdW-DF2 relaxation of a slab, 5 runs (64 to 70 atoms): 29 to 119 s each on 16 vCPUs (AMD EPYC).", "rev-vdW-DF2 single point on a slab, with a search for lower electronic states, 3 runs (64 to 70 atoms): 19 to 337 s each on 16 vCPUs (AMD EPYC).", "r²SCAN+rVV10 single point on a slab, with a search for lower electronic states, 2 runs (64 to 70 atoms): 123 to 197 s each on 16 vCPUs (AMD EPYC).", "optB88-vdW single point on a slab, with a search for lower electronic states, 2 runs (64 to 70 atoms): 37 to 68 s each on 16 vCPUs (AMD EPYC).", "RPBE single point on a slab, with a search for lower electronic states, 2 runs (64 to 70 atoms): 32 to 49 s each on 16 vCPUs (AMD EPYC).", "rev-vdW-DF2 force constants of an adsorbate by finite differences in the DFT code (70 atoms): 671 s on 16 vCPUs (AMD EPYC)."]}